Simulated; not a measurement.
{"material": "amorphous In₁₉Te₈₁", "family": "selector and phase-change alloys", "design": {"base": "Te", "second": "In", "second_percent": 19, "third": null, "third_percent": 0, "fourth": null, "fourth_percent": 0}, "nominal_atomic_percent": {"In": 19.0, "Te": 81.0}, "method": "One cell of this glass, which learned potentials quenched from the melt and DFT then relaxed. One cell's values scatter about the glass's. The melts were cooled under a load, which was chosen to bring six trial glasses near their measured densities. So fast a quench leaves more disorder than a real glass has, and the composition may really crystallise or unmix. VASP then calculated the cells in r²SCAN+rVV10 at one k-point, without spin. A cell counts as relaxed if no force is over 0.15 eV/Å. A learned potential proposes how the ions follow a strain or a field, and directions in which it slides are pinned. That can leave one cell's modulus a fifth too high. The moduli are Voigt's averages, an upper bound. Neighbours are counted within 0.4 Å of the sum of their covalent radii but not across four-membered rings, and their means are over the atoms. The mean bond length averages each kind of bond's median. The formation energy is from the elements' crystals and molecules, whose runs had their own cutoff and k-meshes, with no correction. The electrons' responses are plain r²SCAN's. The spectrum is of independent electrons on a finer mesh, with the empty bands raised by HSE06's shift. Tauc's line is fitted where α is 100,000 to 400,000 per cm. The index is at 1550 nm, from that spectrum alone. The index leaves out the defects' absorption, below the Tauc gap or under 0.25 eV in r²SCAN. A nearly gapless cell's index can be a fifth from the others'.", "check_against_measurements": {"summary": "Against measurements on chalcogenide films and glasses, this method's mean error, and its root-mean-square error in a change, were: density 3% low and 4% (32 cases, and 1 with no value); Young's modulus 14% low and 20% (32 cases); index 7% high and 11% (18 cases); dielectric constant κ 4% high and 24% (8 cases, and 2 with no value); Tauc gap 22% low and 29% (27 cases). Over amorphous materials of all sorts, they were 1% high and 2% for 50 bond lengths, and 1% high and 13% for 53 coordination numbers. Between like materials the Tauc gap did no better than predicting no change. There were too few cases to judge dielectric constant κ. No formation energy or thermal conductivity was compared.", "properties": {"density": {"bar": "met", "least_change_taken_as_resolved": "10%"}, "Young's modulus": {"bar": "missed, with an error in a change of 20%, against a bar of 13% and 44% for predicting no change", "least_change_taken_as_resolved": "22%"}, "refractive index": {"bar": "missed, with an error in a change of 11%, against a bar of 3.5% and 22% for predicting no change", "least_change_taken_as_resolved": "13%"}, "mean bond length": {"bar": "missed, with an error in a change of 2.7% among films, against a bar of 2% and 22% for predicting no change", "least_change_taken_as_resolved": "4%"}, "mean coordination number": {"bar": "missed, with an error in a change of 13% (15% among films), against a bar of 10% and 69% for predicting no change", "least_change_taken_as_resolved": "17%"}}, "failed": {"Tauc gap, between like materials": "an error in a change of 29%, against a bar of 9% and 24% for predicting no change"}}, "atoms_in_the_cell": {"In": 20, "Te": 83}, "density_g_per_cm3": 5.813, "youngs_modulus_gpa": 22.531, "mean_coordination": 3.049, "mean_bond_length_angstrom": 2.898, "formation_energy_ev_per_atom": -0.103, "bulk_modulus_gpa": 19.717, "shear_modulus_gpa": 8.603, "failures": [], "structure_from_the_learned_potential": {"cubic_cell_side_angstrom": 15.269, "positions_angstrom": {"In": [[8.359, 4.925, 3.506], [7.871, 11.758, 2.33], [8.211, 3.732, 14.572], [1.738, 1.253, 14.198], [0.711, 5.067, 13.545], [9.871, 1.246, 6.216], [10.997, 2.691, 2.146], [2.745, 2.576, 5.847], [6.489, 13.638, 9.111], [4.599, 5.338, 7.587], [5.952, 8.216, 1.312], [3.192, 11.081, 9.703], [1.258, 0.214, 2.871], [0.958, 3.798, 9.375], [4.638, 1.048, 0.998], [12.569, 3.083, 12.874], [8.744, 8.727, 4.351], [3.292, 8.935, 13.94], [12.066, 11.144, 3.741], [3.292, 13.83, 6.318]], "Te": [[2.43, 6.358, 0.067], [8.71, 11.246, 13.291], [1.3, 6.752, 9.439], [12.078, 8.539, 9.062], [14.699, 12.118, 4.082], [3.39, 7.192, 11.318], [10.491, 1.457, 11.581], [0.56, 10.104, 9.982], [0.541, 9.95, 14.269], [9.959, 8.943, 12.329], [13.027, 2.651, 4.044], [13.86, 12.081, 10.385], [10.386, 13.055, 2.415], [14.523, 0.662, 12.929], [8.952, 12.873, 6.321], [13.569, 4.429, 10.476], [13.928, 14.997, 1.86], [14.118, 8.405, 5.24], [4.155, 15.153, 13.702], [1.274, 4.756, 4.848], [10.872, 5.592, 12.772], [3.657, 13.862, 9.12], [0.265, 7.818, 1.229], [11.521, 0.824, 0.137], [8.652, 2.104, 3.629], [11.327, 11.526, 15.257], [3.622, 13.944, 2.55], [1.12, 0.267, 5.749], [5.844, 1.572, 11.698], [1.887, 13.449, 15.199], [12.127, 9.172, 1.734], [12.528, 9.68, 13.084], [8.946, 0.997, 14.174], [10.328, 6.415, 5.056], [13.66, 6.818, 7.479], [6.869, 10.076, 11.346], [7.484, 14.569, 11.494], [3.558, 2.866, 8.519], [1.375, 12.263, 12.666], [10.415, 10.405, 5.946], [8.585, 9.107, 1.541], [2.093, 2.539, 1.448], [2.347, 3.305, 12.16], [2.7, 6.807, 6.111], [11.732, 14.266, 11.978], [7.522, 3.166, 10.033], [7.339, 0.001, 1.417], [10.493, 3.473, 7.741], [13.054, 6.947, 14.348], [7.269, 0.297, 7.169], [12.196, 0.197, 5.057], [0.691, 0.645, 10.512], [5.675, 3.79, 0.464], [14.69, 3.494, 6.946], [4.583, 5.156, 13.306], [8.112, 5.029, 12.022], [6.01, 8.236, 4.897], [9.929, 5.128, 1.071], [2.168, 8.806, 3.032], [2.92, 11.085, 5.709], [4.192, 11.381, 12.348], [4.341, 9.349, 7.791], [12.709, 2.154, 8.698], [14.765, 6.897, 11.797], [14.497, 12.574, 0.543], [6.062, 7.633, 13.813], [5.78, 7.183, 9.422], [12.653, 6.657, 3.356], [14.662, 14.094, 8.756], [13.902, 4.135, 15.181], [0.161, 11.004, 6.538], [7.677, 11.114, 8.808], [6.589, 12.907, 0.123], [3.935, 10.186, 1.403], [5.546, 14.711, 4.744], [9.999, 12.658, 10.4], [5.15, 2.498, 4.455], [11.035, 13.839, 8.002], [5.718, 6.063, 3.104], [8.139, 6.873, 7.52], [10.153, 6.642, 9.516], [6.314, 11.748, 4.727], [6.879, 4.27, 6.298]]}}, "structure_relaxed_by_dft": {"cubic_cell_side_angstrom": 15.441, "positions_angstrom": {"In": [[8.351, 4.811, 3.755], [7.956, 11.828, 2.315], [8.227, 3.775, 14.761], [1.616, 1.443, 14.381], [0.697, 5.12, 13.64], [10.001, 1.318, 6.309], [11.003, 2.678, 2.125], [2.836, 2.552, 5.843], [6.759, 13.992, 9.283], [5.075, 5.474, 7.5], [6.053, 8.202, 1.207], [3.503, 11.342, 9.767], [1.214, 0.246, 2.96], [1.013, 3.854, 9.367], [4.531, 1.082, 1.312], [12.591, 3.287, 12.948], [8.808, 8.722, 4.356], [3.27, 8.923, 14.006], [12.137, 11.217, 3.73], [3.214, 13.95, 6.4]], "Te": [[2.488, 6.353, 15.434], [9.059, 11.524, 13.88], [1.31, 6.811, 9.634], [12.373, 8.765, 9.264], [14.896, 11.928, 4.038], [3.499, 7.285, 11.342], [10.498, 1.623, 11.7], [0.843, 10.49, 10.403], [0.559, 10.045, 14.572], [10.061, 9.516, 12.203], [13.09, 2.745, 3.977], [13.843, 12.064, 10.324], [10.495, 13.118, 2.298], [14.635, 0.785, 13.025], [8.972, 13.044, 6.265], [13.712, 4.444, 10.519], [14.073, 15.263, 1.897], [14.379, 8.565, 5.482], [3.943, 15.293, 14.098], [1.438, 4.851, 4.957], [10.976, 5.768, 12.955], [3.847, 14.123, 9.165], [0.408, 7.741, 1.364], [11.533, 0.812, 0.079], [8.721, 1.98, 3.644], [11.605, 11.585, 15.322], [3.413, 13.901, 2.516], [1.069, 0.309, 5.872], [5.783, 1.472, 11.878], [1.742, 13.794, 15.366], [12.238, 9.151, 1.786], [12.707, 9.732, 13.211], [9.003, 1.033, 14.31], [10.43, 6.444, 5.1], [13.825, 6.919, 7.692], [7.063, 10.545, 11.486], [7.252, 14.555, 11.939], [3.7, 3.033, 8.486], [1.362, 12.108, 12.851], [10.494, 10.45, 5.913], [8.669, 9.154, 1.547], [1.955, 2.602, 1.494], [2.37, 3.381, 12.228], [2.794, 6.844, 6.372], [11.955, 14.705, 11.93], [7.315, 3.077, 10.239], [7.32, 15.361, 1.382], [10.447, 3.578, 7.873], [13.145, 7.026, 14.483], [7.413, 0.173, 7.062], [12.268, 0.279, 4.944], [0.745, 0.494, 10.703], [5.625, 3.803, 0.344], [14.846, 3.605, 6.959], [4.614, 5.244, 13.32], [8.289, 4.945, 12.124], [6.109, 8.063, 4.976], [9.883, 5.134, 1.155], [2.399, 8.652, 3.089], [2.754, 11.151, 5.895], [4.368, 11.427, 12.491], [4.461, 9.522, 7.844], [12.833, 2.3, 8.737], [14.912, 6.964, 11.931], [14.709, 12.645, 1.169], [6.094, 7.714, 13.843], [6.119, 7.466, 9.371], [12.731, 6.798, 3.491], [14.652, 14.328, 8.995], [14.067, 4.127, 15.262], [0.119, 10.892, 6.868], [7.821, 11.437, 8.844], [6.429, 12.986, 0.244], [4.016, 10.172, 1.383], [5.399, 14.606, 4.597], [10.518, 12.928, 10.298], [4.993, 2.073, 4.14], [11.216, 14.139, 7.857], [5.773, 6.04, 3.022], [8.453, 7.632, 7.785], [10.335, 6.998, 9.766], [6.519, 11.776, 4.767], [7.264, 4.104, 6.418]]}}, "run_times": ["melt and quench on a learned NEP in LAMMPS, and an anneal on PET-MAD-S 1.6, 6 runs (97 to 104 atoms): 622 to 675 s each on 4 vCPUs (AMD EPYC).", "r²SCAN+rVV10 relaxation in VASP, 6 runs (97 to 104 atoms): 970 to 3,260 s each on 16 vCPUs (AMD EPYC, Intel Xeon).", "r²SCAN response to a field in VASP, with no result, 3 runs: 94 to 174 s each on 16 vCPUs (AMD EPYC).", "r²SCAN+rVV10 elastic constants in VASP, 6 runs (97 to 104 atoms): 739 to 1,650 s each on 16 vCPUs (AMD EPYC, Intel Xeon).", "HSE06 levels in VASP, 4 runs (97 to 104 atoms): 167 to 227 s each on 16 vCPUs (AMD EPYC).", "r²SCAN optical spectrum in VASP, 4 runs (97 to 104 atoms): 360 to 815 s each on 16 vCPUs (AMD EPYC).", "r²SCAN response to a field in VASP (103 atoms): 1,722 s on 16 vCPUs (AMD EPYC).", "r²SCAN+rVV10 force constants in VASP (103 atoms): 711 s on 16 vCPUs (AMD EPYC)."]}